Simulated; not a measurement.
{"film": "amorphous InGaZnO₄ of low density (5.24 g/cm³)", "defect": "one F in place of an O", "series": "F atoms in place of O in amorphous InGaZnO₄ of low density (5.24 g/cm³), from site to site", "method": "Plane-wave PAW DFT in our DFT code, at the one k-point (¼, ¼, ¼) and at the film's own fixed lattice. r²SCAN found the structures, with the middle of a smooth cutoff at 330 eV in the searches and then at 540 eV. HSE06, DD-PBE0 and HISS are single points at those structures, at 510 eV. DD-PBE0 has 1/ε∞ = 0.307 of exact exchange, by the film's calculated ε∞, and HISS is a double range-separated hybrid. An even number of electrons was relaxed without spin, and then tested for a lower magnetic state in r²SCAN, but not in the hybrids. \"HSE06, relaxed\" is no single point, but has each structure converged again in HSE06. At each charge DFT relaxed starting structures about the site. Where a first round of those gave a form of the wanted sort, with an even number of electrons, a learned potential proposed more. The lowest form of that sort was taken, which needn't be the lowest in the cell. Where hops were searched, it then settled, step by step, into any lower minimum that it reaches with its charge kept, either over less than 0.2 eV or, if that minimum is no hop away, by a way no higher than its lowest hop. The film wasn't annealed about it. At +1 it's the ion F⁻ at the chosen O's site, or within 2.5 Å of it. At −1, r²SCAN searched for a form that traps two further electrons on metals, of which one lies within 4.2 Å of that site or of the ion. Where there is none, or the level (+1/−1) lies over the conduction edge, it's a shallow donor as far as this search shows, and any such trap is at most metastable. Its starts had the ion at or beside its site, so that form and level are for an ion that has had no time to diffuse away. Parting into a neutral vacancy and a distant ion is often lower, and is estimated apart, where both were calculated. That adds the vacancy's formation energy to that of the added ion that is its cell's lowest in r²SCAN, with no interaction or barrier. Charge 0 wasn't searched, since all three traps of one electron that we tested gave it to the band in a larger cell. A formation energy has the Fermi level at the same method's conduction edge, counts F from ½F₂ and O from ½O₂ at rest, and has Kumagai and Oba's correction for a charge's images. A level (q/q′) is the Fermi level at which those charges' lowest forms tie. Unless they say otherwise, levels are counted from the same method's conduction edge in the perfect cell, with its atoms at rest, so a positive one is in the band. The valence edge is that cell's highest filled level, and a level under it means that the holes would rather be in the band. Two charges' forms may lie at different places, and what is calculated from both then includes the energy of that move. The edges are from a 2×2×2 mesh through Γ. Electrons that spread over more than a quarter of the atoms are the band's, and give no value. Atoms' charges and spins, lengths and harmonic wavenumbers are r²SCAN's, the last with all but the defect's own atoms held. A free energy adds the ideal gases, those atoms' modes and an O₂'s spin states, less the chosen O's three modes for each O of the film that those atoms include or replace, and no other change in the film's vibrations or edges. To see whether the glass itself had relaxed, each of r²SCAN's forms was undone and relaxed, which can miss a gain. A form one hop away wasn't, and may include one. It's the end of a hop that was recorded, and others may end lower. In, Ga and Zn count as bonded to O, F or N within 2.65, 2.35 and 2.5 Å, and to Cl within 0.35 more. Two anions are bonded within 2.1 Å, or 2.3 with Cl. A metal's count of O leaves out an added O₂. Its bond to O is broken or made if it passes that length by 0.15 Å on both sides. Coordinates are in Å from the middle of the defect's anions, or from the O that has most of a lone hole, as are a form's distances to the chosen site and to other forms. The film's change leaves out any atom that is added or taken out, with its bonds.", "film's_making": "The film is modelled by 8 cubic, periodic and stoichiometric cells of 168 atoms, with no surface and no hydrogen of their own. A learned potential cooled each from a melt, at 10 K/ps from 1,900 to 700 K, in a swollen box that it then released, which left it less dense, with wider voids. r²SCAN relaxed the cells to zero pressure, though a cube keeps a shear stress of about 1 GPa, and aged them: it put a vacancy (neutral, and +2) or a proton at each O, or a hydride beside each metal atom, relaxed, undid that and relaxed again, and kept any form that was over 0.04 eV lower with no O–O or metal–metal bond. A wider search can still find lower ones. A sputtered or ALD film isn't made so, and its structure may differ.", "known_errors": "At 30 sites of ten such defects in three compositions, r²SCAN's search was repeated with up to twice the starts and other random shakes. Of their 55 forms, 51 kept their energy within 0.05 eV. The other four differed by 0.3 to 0.5 eV (20 to 35% of r²SCAN's mean gap), two each way, so a search can miss a lower form. The two that fell were among the five traps beside F or Cl, so the level (+1/−1) may well be too high, there by 0.15 eV. In cells four times as large, relaxed again in r²SCAN at the lower cutoff and with no new search, 55 formation energies moved by 0.13 eV, and 39 levels by 0.12 (root mean squares; both about 9% of that gap). Those of charged added O, of two holes and of two trapped electrons moved by up to 0.5. At the same structures, 16 r²SCAN levels differed in VASP by 0.04 eV, and 47 formation energies by 0.08 (root mean squares; 3 and 6% of that gap). From each method's conduction edge, 27 two-electron levels of added O, and of N, F or Cl in an O's place, lay on average 0.60 eV higher in r²SCAN than in the RPA with G₀W₀'s edge, and 0.42 higher in HSE06 (20 and 14% of G₀W₀'s gap). DD-PBE0's and HISS's differed from the RPA's by 2 and 4% of it (root mean squares).", "lab_check": "No energy or level of this defect in an amorphous film was compared with a measurement, so those and their trends with composition are unchecked. In crystals, the enthalpies of making ZnF₂ and GaF₃ from their metals' oxides and F₂, with O₂ given off, were compared with measured ones, at 298 K and with r²SCAN's harmonic modes. HSE06's were 2.5% off (0.05 eV for each F; a root mean square), within our bar of 0.2 eV, r²SCAN's and DD-PBE0's 3%, and HISS's 6%. In crystalline In₂O₃ and ZnO, r²SCAN's search found no form that traps further electrons. That agrees with measured films of In₂O₃ and (Mg,Zn)O, in which F is a shallow donor, though most of their F gives no carrier. HSE06's gap of amorphous InGaZnO₄ is 21% under measured ones, and DD-PBE0's and HISS's are 8 to 9% over.", "cell": {"atoms": "In24 Ga24 Zn24 O96", "side_Å": 13.47, "film's_density_g/cm³": 5.24}, "site": "cell 3, site 140 (Ga2Zn), an O that was chosen at random, apart from its cell's others", "that_O_in_the_perfect_film": {"its_metals_(and_how_many_O_each_has)": "Ga at 1.82 Å (4 O), Ga at 1.89 Å (4 O), Zn at 2.03 Å (4 O)", "Bader_charge_e": -1.3, "electron's_potential_energy_over_the_mean_at_O_eV": -0.06, "atoms_within_3.5_Å_of_it_xyz": "O 0.00 0.00 0.00; Ga -1.05 0.63 1.35; Ga 1.08 -1.44 0.57; Zn 1.66 1.10 -0.37; O 2.42 -0.20 1.11; O -1.72 -0.92 2.09; O 1.48 -2.28 -0.97; O 0.22 1.42 2.61; Zn 1.33 -1.12 -2.52; O 2.18 0.50 -2.14; O -2.34 1.90 1.27; O 0.79 -2.45 2.09; O 1.91 2.84 0.23"}, "cell's_gap_eV": {"r²SCAN": 1.25, "HSE06": 2.36, "DD-PBE0": 3.6, "HISS": 3.22, "HSE06, relaxed": 2.39}, "calculated_static_permittivity_in_the_correction": 10.0, "charges": [{"charge": "+1", "starting_structures": "26, of which 1 went to another place or bonding", "it_is": "a fluoride ion", "its_anions": [{"atom": "F", "its_metals_(and_how_many_O_each_has)": "Ga at 1.83 Å (3 O), Zn at 2.12 Å (3 O)", "Bader_charge_e": -0.78}], "from_the_chosen_site_Å": 0.42, "film's_change": {"furthest_move": "Ga by 0.78 Å", "move_over_0.5_Å": "1 Ga and 1 O", "bonds_made": "1 Ga–O"}, "atoms_within_3.5_Å_xyz": "F 0.00 0.00 0.00; Ga -0.90 0.34 1.55; Zn 1.96 0.75 -0.24; O 2.52 -0.49 1.21; O -1.55 -1.25 2.18; O 0.40 1.08 2.74; Ga 1.88 -2.24 0.93; O -2.20 1.59 1.47; O 2.37 0.11 -2.00; Zn 1.52 -1.51 -2.33; O 1.97 2.51 0.33; O 1.76 -2.67 -0.78", "its_own_atoms'_wavenumbers_cm⁻¹": [484, 252, 146], "formation_energy_eV": {"r²SCAN": -0.86, "HSE06": -0.67, "DD-PBE0": -0.2, "HISS": -0.39, "HSE06, relaxed": -0.62}, "of_which_the_images'_correction_in_r²SCAN_eV": 0.13, "to_add_for_a_free_energy_eV": {"against": "1 bar of F₂ and 0.2 bar of O₂", "100 °C": -0.08}}, {"charge": "−1", "starting_structures": "41, of which 19 shared their charge with a band, or had no bond to hold it", "it_is": "a fluoride ion, with two electrons trapped near it", "its_anions": [{"atom": "F", "its_metals_(and_how_many_O_each_has)": "Ga at 1.86 Å (4 O), Zn at 2.34 Å (3 O)", "Bader_charge_e": -0.78}], "trapped_electrons": {"of_the_highest_filled_level": "In with 3 O has 16% (and gains 0.70 e), Zn with 3 O has 16% (and gains 0.43 e)", "closest_of_those_metals": "In–Zn at 2.61 Å, against 3.53 in the perfect film"}, "from_the_chosen_site_Å": 1.0, "film's_change": {"furthest_move": "O by 2.21 Å", "move_over_0.5_Å": "10 O, 3 In, 1 Zn and 1 Ga", "bonds_broken": "6 In–O and 1 Zn–O", "bonds_made": "2 In–O, 2 Ga–O and 2 Zn–O"}, "atoms_within_3.5_Å_xyz": "F 0.00 0.00 0.00; Ga -0.30 -0.05 1.83; Zn 2.29 0.39 0.29; O 1.62 -0.77 1.76; O -1.72 1.19 1.93; O 1.99 2.22 0.49; O -1.08 -1.57 2.57; Zn 2.01 -1.62 -2.13; Ga 2.04 -2.48 1.20; O 0.65 0.94 3.29", "its_own_atoms'_wavenumbers_cm⁻¹": [447, 220, 141], "trapped_electrons'_Kohn–Sham_level_from_the_conduction_edge_eV": {"r²SCAN": -0.84, "HSE06": -1.56, "DD-PBE0": -2.67, "HISS": -2.11, "HSE06, relaxed": -1.65}, "formation_energy_eV": {"r²SCAN": 0.57, "HSE06": 0.28, "DD-PBE0": -0.17, "HISS": 0.24, "HSE06, relaxed": 0.23}, "of_which_the_images'_correction_in_r²SCAN_eV": 0.13, "to_add_for_a_free_energy_eV": {"against": "1 bar of F₂ and 0.2 bar of O₂"}}], "between_the_charges'_forms_in_r²SCAN_Å": {"+1 and −1": 0.6}, "levels_from_the_conduction_edge_eV": {"(+1/−1)": {"r²SCAN": 0.71, "HSE06": 0.47, "DD-PBE0": 0.01, "HISS": 0.31, "HSE06, relaxed": 0.42}}, "stablest_of_these_charges_at_the_conduction_edge,_before_any_hop": {"r²SCAN": "+1", "HSE06": "+1", "DD-PBE0": "+1", "HISS": "+1", "HSE06, relaxed": "+1"}, "those_methods_agree_on_it": true, "formation_energy_of_this_site's_bare_vacancy,_before_any_settling_elsewhere,_by_charge_eV": {"+2": {"r²SCAN": 3.3, "HSE06": 3.56, "DD-PBE0": 4.76, "HISS": 4.75, "HSE06, relaxed": 3.68}, "0": {"r²SCAN": 3.89, "HSE06": 4.05, "DD-PBE0": 4.33, "HISS": 4.87, "HSE06, relaxed": 4.06}}, "energy_of_filling_it_from_½F₂,_with_electrons_at_the_conduction_edge_eV": {"from charge 0 to +1": {"r²SCAN": -4.75, "HSE06": -4.72, "DD-PBE0": -4.53, "HISS": -5.25, "HSE06, relaxed": -4.68}, "from charge +2 to +1": {"r²SCAN": -4.16, "HSE06": -4.23, "DD-PBE0": -4.96, "HISS": -5.14, "HSE06, relaxed": -4.3}}, "if_it_parts_into_that_vacancy_and_a_distant_ion": {"added_ions_compared_in_this_cell": 2, "formation_energy_of_the_lowest_at_−1_eV": {"r²SCAN": -3.5, "HSE06": -3.48, "DD-PBE0": -4.05, "HISS": -4.05, "HSE06, relaxed": -3.51}, "its_sum_with_the_neutral_vacancy's_eV": {"r²SCAN": 0.39, "HSE06": 0.57, "DD-PBE0": 0.28, "HISS": 0.82, "HSE06, relaxed": 0.55}, "that_sum_over_the_searched_form_at_−1_eV": {"r²SCAN": -0.17, "HSE06": 0.29, "DD-PBE0": 0.45, "HISS": 0.58, "HSE06, relaxed": 0.32}, "level_(+1/−1)_with_that_sum,_from_the_conduction_edge_eV": {"r²SCAN": 0.63, "HSE06": 0.62, "DD-PBE0": 0.24, "HISS": 0.6, "HSE06, relaxed": 0.58}}, "repeats": [{"method": "Exact exchange with RPA correlation in our DFT code, on r²SCAN's orbitals, with a screening cutoff of 200 eV and at the same k-point and structures. The program warns of so coarse a mesh, but in one InGaZnO₄ cell a 2×2×2 one moved a level and two barriers of vacancies or H by under 0.01 eV (about 1% of a barrier). The gap and the edge are G₀W₀'s, on r²SCAN, with a 2×2×2 mesh and a screening cutoff of 100 eV, and the images' correction is r²SCAN's.", "cell's_gap_eV": 2.89, "level_(+1/−1)_from_the_conduction_edge_eV": 0.1}], "notes": ["At charge −1, the film doesn't go back once the defect is undone, but in r²SCAN stays 0.05 eV over where it began.", "In r²SCAN, HSE06, DD-PBE0, HISS and relaxed HSE06 it's a shallow donor here, unless the ion can leave its site behind, and this form at −1 is at most metastable."], "note_on_the_runs": "A run of rough relaxations has up to four, with the time of all and the steps of the longest.", "run_times": ["rough r²SCAN relaxations of a search, in our DFT code, 29 runs (168 atoms): 132 to 3,855 s each on 4 vCPUs (AMD EPYC, Intel Xeon).", "relaxations with a learned potential, and not DFT (168 atoms): 8 s on one shared H100.", "r²SCAN relaxation and single point, in our DFT code, 4 runs (168 atoms): 263 to 564 s each on 8 vCPUs (AMD EPYC, Intel Xeon).", "single points in HSE06, DD-PBE0, HISS, with the search for lower states, in our DFT code, 2 runs (168 atoms): 64 to 81 s each on one H100.", "HSE06 relaxation and single point, in our DFT code, 2 runs (168 atoms): 30 to 47 s each on one H100.", "r²SCAN force constants by finite differences, in our DFT code, 3 runs (168 atoms): 279 to 698 s each on 8 vCPUs (AMD EPYC, Intel Xeon).", "the molecule F₂ in each method, with its modes, in our DFT code (2 atoms): 117 s on 8 vCPUs (AMD EPYC).", "the molecule O₂ in each method, in our DFT code (2 atoms): 46 s on one H200.", "single point with r²SCAN, then GW, in our DFT code (168 atoms): 43 s on one H200.", "single point with r²SCAN, then the RPA, in our DFT code, 2 runs (168 atoms): 344 s each on one H100.", "rough r²SCAN relaxations of a search, in our DFT code (168 atoms): 80 s on 8 vCPUs (AMD EPYC).", "single points in HSE06, DD-PBE0, HISS, with the search for lower states, in our DFT code (168 atoms): 42 s on one H200.", "HSE06 relaxation and single point, in our DFT code (168 atoms): 24 s on one H200.", "single points in r²SCAN, HSE06, DD-PBE0, HISS, with the search for lower states, in our DFT code (168 atoms): 137 s on one H200.", "single points in HSE06, with the search for lower states, in our DFT code (168 atoms): 43 s on one H200."]}